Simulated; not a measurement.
{"formula": "Pd2AsTe", "space_group": "P2_1/c", "property": "electric field gradients and quadrupole couplings", "method": {"name": "r²SCAN", "program": "dft", "known_error": "In our tests on 74 crystals, 83 quadrupole couplings of various elements lay typically 10% from the measured ones, and within 25% four times in five, though small ones can be far off."}, "notes": ["The gradients are for atoms at rest. Vzz is the tensor's principal value of largest size. A coupling is the size of eQVzz/h, for the isotope's tabulated quadrupole moment Q (Stone, IAEA, INDC(NDS)-0833, 2021). A site's number counts its element's sites in the structure's order.", "Spin–orbit coupling is left out, which can move the gradients at and beside Te. In our tests it moved some heavy elements' by next to nothing, and Bi's in Bi₂Se₃ by over half."], "caution": "Some of these results are doubtful; see the notes after them.", "structure": {"cell": {"a": 8.248, "b": 6.546, "c": 5.889, "beta": 97.22}, "sites": [["Pd", "4e", 0.107, 0.2041, 0.0101], ["Pd", "4e", 0.3191, 0.7188, 0.5708], ["As", "4e", 0.106, 0.5774, 0.8205], ["Te", "4e", 0.3659, 0.0813, 0.7766]], "relaxed_in": "r²SCAN", "starting_structure": "a calculated one from the Alexandria database"}, "values": {"sites": {"Pd1": {"Vzz_1e21_V_per_m2": null}, "Pd2": {"Vzz_1e21_V_per_m2": null}, "As": {"Vzz_1e21_V_per_m2": 6.38, "asymmetry": 0.5, "Vzz_axis": "at 89° to its shortest bond (to Pd)", "isotope": "75As", "quadrupole_coupling_size_MHz": 48.0, "highest_NQR_line_MHz": 25.0}, "Te": {"Vzz_1e21_V_per_m2": 13.8, "asymmetry": 0.22}}}, "ground_state": {"method": "r²SCAN", "program": "dft", "energy_above_hull_meV_per_atom": 48, "magnetic_order": "none"}, "notes_on_the_results": {"notes": ["In 10²¹ V/m², Vzz comes out as +1.26 (asymmetry 0.95) at Pd1 and −1.95 (asymmetry 0.72) at Pd2. That isn't given as a value, since it's what is left of large parts that cancel, on which our codes have disagreed.", "By Löwdin's projections, As's p orbital along the axis of Vzz holds 1.09 electrons, and the two across it 1.17 each on average. These counts move charge from anions to cations, so they compare only between sites with like neighbours, and to about 0.03 electron. In our tests an imbalance of under 0.2 electron followed the gradient poorly.", "At Te, a coarser mesh of k-points may change the gradient by up to a quarter, or by 0.04 × 10²¹ V/m² where it is small.", "Where the asymmetry is near 1, Vzz's sign and axis say little.", "The remaining notes are on the crystal's structure and ground state.", "Learned potentials relaxed some other structures of this formula and put them higher, and DFT didn't calculate them, so one may still be lower."]}, "run_times": {"this_property": ["r²SCAN single point with electric field gradients, 2 runs (16 atoms): 22 s (280 k-points) and 45 s (616 k-points) on 16 vCPUs (Intel Xeon).", "r²SCAN single point (16 atoms, 280 k-points): 55 s on 16 vCPUs (Intel Xeon).", "Together these used 33 vCPU-minutes."]}}